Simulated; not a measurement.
{"formula": "Rb3AgO3", "space_group": "P-1", "property": "refractive index and optical absorption", "method": {"name": "r²SCAN by independent particles, moved to HSE06's gap, without excitons, local fields, phonons or spin–orbit coupling", "program": "dft", "known_error": "In our tests on 54 crystals with direct gaps over 1.2 eV, it missed the refractive index measured below the gap by 3% on average, while Abbe numbers were about a quarter too high, and absorption near the edge was often only half the measured."}, "notes": ["If this gap lies between the filled and the empty d levels of Ag, excitations within that shell can absorb light far below it.", "The onsets share the error of HSE06's gap. In our one test on a compound with trivalent Cu, Ag or Au, the mixed-valent AgO, HSE06's gap was a few tenths of an eV narrower than the measured one, though it often overstates other metals' gaps between d levels.", "Coordinates of k are in the reciprocal axes of the conventional cell.", "The remaining notes are on the crystal's structure and ground state.", "In our tests on oxides and fluorides of Cu or Ag that is beyond divalent, the gap in r²SCAN was typically 45 to 65% narrower than HSE06's, which may itself be too wide."], "values": {"refractive_index_at_long_wavelengths": 1.96, "electronic_permittivity": 3.84, "refractive_index_at_589_nm": 2.09, "refractive_index_at_589_nm_by_polarisation": {"at 41° from a": 1.73, "nearly perpendicular to the ac plane": 2.15, "at 41° from c": 2.35}, "birefringence_at_long_wavelengths": 0.432, "birefringence_at_589_nm": 0.614, "abbe_number": 6.9, "onset_of_direct_absorption_at_1_per_μm_eV": 2.85, "onset_above_band_gap_eV": 0.0, "onset_of_direct_absorption_at_10_per_μm_eV": 2.92, "direct_absorption_at_589_nm_per_μm": 0, "efficiency_of_an_ideal_solar_cell_0.5_μm_thick_by_direct_absorption_percent": 6.4}, "structure": {"cell": {"a": 6.491, "b": 7.008, "c": 7.08, "alpha": 79.78, "beta": 89.48, "gamma": 66.44}, "sites": [["Rb", "2i", 0.1944, 0.4719, 0.161], ["Rb", "2i", 0.1958, 0.0904, 0.5645], ["Rb", "2i", 0.2657, 0.9471, 0.0838], ["Ag", "2i", 0.3337, 0.5152, 0.6632], ["O", "2i", 0.1158, 0.7481, 0.7846], ["O", "2i", 0.2717, 0.2928, 0.8408], ["O", "2i", 0.4369, 0.7107, 0.4691]], "relaxed_in": "r²SCAN", "starting_structure": "a guess, made by putting other elements into another crystal's structure, and relaxing or resizing it with learned potentials"}, "ground_state": {"method": "r²SCAN", "program": "dft", "energy_above_hull_meV_per_atom": 0, "magnetic_order": "none"}, "notes_on_the_results": {"notes": ["Every transition is moved up by 1.17 eV, which makes the least direct gap 2.85 eV, as in HSE06. That is also its band gap.", "The transition across r²SCAN's least direct gap, at the zone-boundary point k = (0, 0.5, 0.5), is weak: its Kane energy 2|p|²/m is 0.05 eV, as a mean over polarisations. The first transition at that point whose mean Kane energy is 1 eV or more lies 1.56 eV higher. But absorption is strong just above that gap, so the transition across the least direct gap doesn't describe the edge.", "The polarisations' onsets lie close together: their spread, from where one reaches 1 per μm to where all do, is 0.08 eV.", "Up to 10 eV, the mean ε₂, smoothed by 0.1 eV, has 5 peaks, of which the lowest in energy and the most prominent are 2.6 at 3.1 eV, 11 at 4.8 eV, 1.6 at 6.9 eV and 2.5 at 8.0 eV.", "Sunlight (AM1.5G) offers 2.8 mA/cm² above the band gap of 2.85 eV, of which a film 500 nm thick on a mirror, with no reflection at its front, absorbs 2.8. With only the radiative loss of a perfect absorber with that gap, a film's efficiency would be 6.4%.", "In hindsight, the test on AgO probably shows no error of HSE06's."]}, "run_times": {"this_property": ["HSE06 single point with band energies (14 atoms, 36 k-points, bands at 7 k-points): 14 s on 16 vCPUs (AMD EPYC).", "r²SCAN single point with independent-particle optics (14 atoms, 64 k-points, 120 bands, k·p interpolation between the k-points): 84 s on 4 vCPUs (Intel Xeon).", "r²SCAN single point with independent-particle optics (14 atoms, 64 k-points, 1 k-point for the optics, 23 empty bands): 43 s on 4 vCPUs (Intel Xeon).", "Together these used 12 vCPU-minutes."]}}